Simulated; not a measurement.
{"material": "amorphous Co₈₆B₁₄", "nominal_atomic_percent": {"B": 14.0, "Co": 86.0}, "how_its_cells_were_made": "The learned potential PET-OMat-S 1.0 cooled 4 melts of about 100 atoms (starting temperature 2400 to 2800 K) at 66 to 76 K/ps, with its pressure corrected to DFT's, to 45% of their starting temperature, and then to 300 K in a few ps. VASP, in r²SCAN at one k-point, with collinear spin from a ferromagnetic start, then relaxed each glass's atoms and volume at 0 K. So fast a quench leaves more disorder than a real glass has, and the composition may really crystallise or unmix.", "cell": "Number 2 of 4. One cell's values scatter about the glass's.", "atoms_in_the_cell": {"B": 14, "Co": 86}, "structure": {"method": "A learned potential's quench, relaxed in r²SCAN by VASP.", "cubic_cell_side_angstrom": 10.052, "positions_angstrom": {"B": [[3.83, 4.29, 7.79], [0.41, 9.99, 7.92], [0.6, 4.37, 7.01], [8.93, 5.02, 1.89], [3.77, 10.04, 4.48], [0.27, 10.03, 0.99], [1.43, 2.02, 5.46], [8.7, 9.43, 2.67], [6.05, 5.66, 9.56], [4.5, 2.93, 1.65], [9.85, 7.85, 8.98], [5.27, 5.5, 3.7], [4.13, 6.34, 7.07], [3.14, 9.89, 9.75]], "Co": [[2.02, 0.99, 3.77], [5.48, 1.21, 4.9], [7.5, 6.85, 6.54], [8.8, 3.01, 2.5], [7.36, 2.76, 4.38], [7.41, 6.25, 1.06], [7.82, 7.48, 9.03], [8.64, 4.81, 6.33], [8.02, 3.75, 0.42], [3.72, 2.05, 8.21], [9.89, 1.76, 9.69], [2.11, 1.67, 9.95], [2.99, 3.13, 4.36], [1.24, 7.17, 3.93], [9.65, 5.91, 0.2], [1.1, 1.93, 7.6], [4.37, 9.19, 6.32], [5.05, 7.1, 2.5], [9.66, 6.85, 5.46], [3.13, 8.45, 3.17], [6.44, 2.42, 1.66], [4.9, 3.11, 6.26], [0.69, 1.64, 1.95], [1.25, 9.14, 9.6], [8.47, 0.9, 1.33], [4.24, 1.21, 2.83], [5.75, 1.21, 7.29], [2.4, 10.01, 1.57], [9.59, 2.78, 5.81], [6.62, 8.91, 5.76], [0.24, 0.32, 5.84], [2.85, 7.12, 5.54], [0.59, 9.25, 3.06], [3.93, 5.01, 5.43], [4.08, 5.81, 9.12], [3.27, 7.91, 8.08], [2.19, 5.77, 7.29], [2.5, 5.41, 0.93], [8.9, 9.74, 9.28], [7.77, 0.83, 5.65], [8.95, 8.68, 7.03], [9.25, 8.32, 0.96], [5.78, 5.17, 7.31], [2.1, 9.21, 5.27], [1.58, 6.73, 9.3], [2.43, 3.5, 6.59], [7.11, 6.86, 3.99], [1.14, 8.1, 7.16], [3.59, 3.57, 10.02], [5.63, 7.53, 7.79], [6.96, 0.61, 3.15], [5.64, 7.54, 0.16], [9.14, 6.95, 2.83], [9.36, 3.58, 8.37], [8.66, 8.75, 4.58], [1.67, 4.1, 8.88], [4.8, 9.6, 8.79], [3.26, 1.31, 5.94], [8.8, 1.28, 7.58], [7.7, 5.18, 8.6], [3.18, 5.73, 3.29], [8.93, 4.84, 4.09], [7.25, 1.81, 9.28], [6.53, 4.8, 5.16], [7.25, 3.05, 6.99], [7.02, 4.68, 2.74], [0.46, 3.71, 0.81], [3.32, 7.85, 0.47], [4.68, 1.39, 0.3], [7.06, 8.41, 2.14], [1.2, 5.01, 5.12], [5.72, 3.59, 9.1], [5.13, 4.97, 1.29], [9.79, 6.19, 7.8], [6.68, 9.85, 0.27], [7.0, 9.49, 7.98], [2.49, 0.03, 7.76], [0.69, 3.1, 3.79], [0.83, 5.18, 2.62], [4.78, 9.37, 1.46], [5.1, 3.48, 3.54], [5.39, 9.02, 3.83], [2.52, 3.19, 2.08], [9.29, 1.09, 3.84], [1.33, 7.45, 1.6], [5.21, 6.98, 5.32]]}}, "density": {"method": "The volume that VASP's r²SCAN gave after the learned potential's quench.", "known_error": "Against 31 measured amorphous metals it was 3% high on average, and its root-mean-square error in a change was 9%.", "g_per_cm3": 8.53}}